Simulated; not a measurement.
{"formula": "CsRb2Bi", "space_group": "Fm-3m", "property": "refractive index and optical absorption", "method": {"name": "r²SCAN with spin–orbit coupling, by independent particles, with the shift that would give HSE06's gap without the coupling, and without excitons, local fields or phonons", "program": "dft", "known_error": "In our tests it missed 15 measured gaps of compounds of Tl, Pb or Bi by 0.4 eV on average, mostly too low, and eight refractive indices were 4% too high."}, "notes": ["Each transition is smeared by 0.1 eV, which limits how well an onset is placed.", "The remaining notes are on the crystal's structure and ground state.", "The ground state's two gaps alone don't show whether spin–orbit coupling has inverted the bands.", "Without spin–orbit coupling, the gap in r²SCAN+rVV10 of a compound of Pb, Bi or Po can be far wider than the real one, as it is in PbTe and Bi₂Te₃.", "With spin–orbit coupling a gap in r²SCAN+rVV10 is usually too narrow, unless the bands are inverted, so it needn't be nearer the real one than the gap without."], "caution": "Some of these results are doubtful; see the notes after them.", "values": {"refractive_index_at_long_wavelengths": 2.89, "electronic_permittivity": 8.36, "refractive_index_at_589_nm": 3.28, "abbe_number": null, "onset_of_direct_absorption_at_1_per_μm_eV": 0.72, "onset_above_band_gap_eV": 0.18, "onset_of_direct_absorption_at_10_per_μm_eV": 1.55, "direct_absorption_at_589_nm_per_μm": 27, "efficiency_of_an_ideal_solar_cell_0.5_μm_thick_by_direct_absorption_percent": 14.7}, "structure": {"cell": {"a": 8.95}, "sites": [["Cs", "4a", 0, 0, 0], ["Rb", "8c", 0.25, 0.25, 0.25], ["Bi", "4b", 0.5, 0.5, 0.5]], "relaxed_in": "r²SCAN+rVV10", "starting_structure": "a calculated one from the Materials Project"}, "ground_state": {"method": "r²SCAN+rVV10", "program": "dft", "energy_above_hull_meV_per_atom": 0, "magnetic_order": "none"}, "notes_on_the_results": {"notes": ["Every transition is moved down by 0.02 eV, which without the coupling would make the least direct gap 1.04 eV, as in HSE06. The coupling narrows r²SCAN's least direct gap by 0.40 eV, to 0.65 eV, which the shift makes 0.64 eV. It narrows r²SCAN's band gap by 0.39 eV, and the same change turns the 0.94 eV in HSE06 into 0.54 eV.", "Up to 8 eV, the mean ε₂, smoothed by 0.1 eV, has a peak of 11 at 2.7 eV.", "Light of 589 nm lies above the direct gap, so the index there is the real part of a complex one, which we haven't tested and which can change fast with the wavelength. The index doesn't rise from 656 nm to 486, where it is 3.37 and 2.99, so it has no Abbe number.", "Sunlight (AM1.5G) offers 65.3 mA/cm² above the band gap of 0.54 eV, of which a film 500 nm thick on a mirror, with no reflection at its front, absorbs 57.7 by direct transitions. With only the radiative loss of a perfect absorber with that gap, a film's efficiency would be 14.7%.", "Without the coupling, by the same functional and shift, absorption would reach 1 per μm at 1.09 eV, which is 0.15 eV above its band gap of 0.94 eV; at 589 nm the absorption would be 19 per μm and the index 3.38; a film's efficiency would be 26.0%."]}, "run_times": {"this_property": ["r²SCAN single point, 2 runs (4 atoms): 3 s (4×4×4 k-mesh) and 5 s (6×6×6 k-mesh) on 4 vCPUs (AMD EPYC).", "r²SCAN single point with band energies, 2 runs (4 atoms, 5×5×5 k-mesh): 5 s (bands at 11 k-points) and 6 s (bands at 47 k-points) on 4 vCPUs (AMD EPYC).", "HSE06 single point with band energies (4 atoms, 5×5×5 k-mesh, bands at 3 k-points): 14 s on 16 vCPUs (AMD EPYC).", "r²SCAN+SOC single point with band energies (4 atoms, 5×5×5 k-mesh, with a search for the band edges over many further k-points): 6 s on 16 vCPUs (AMD EPYC).", "r²SCAN+SOC ground state and band symmetries (4 atoms, 4×4×4 k-mesh): 13 s on 16 vCPUs (Intel Xeon).", "r²SCAN+SOC single point with independent-particle optics (4 atoms, 6×6×6 k-mesh, 30×30×30 k-mesh for the optics, 104 bands): 1.8 min on 16 vCPUs (AMD EPYC).", "r²SCAN single point with independent-particle optics (4 atoms, 6×6×6 k-mesh, 30×30×30 k-mesh for the optics, 52 bands): 23 s on 16 vCPUs (AMD EPYC).", "r²SCAN single point with independent-particle optics (4 atoms, 6×6×6 k-mesh, 52 bands, k·p interpolation between the k-points): 7 s on 4 vCPUs (AMD EPYC).", "Together these used 45 vCPU-minutes."]}}